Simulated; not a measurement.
{"formula": "SmPt2Si2", "space_group": "P4/nmm", "property": "electric field gradients and quadrupole couplings", "method": {"name": "r²SCAN", "program": "our DFT code", "known_error": "These runs use's own PAW data, which differ from the ground state's."}, "notes": ["The gradients are for atoms at rest. Vzz is the tensor's principal value of largest size. A site's number counts its element's sites in the structure's order.", "Spin–orbit coupling is left out, which can move the gradients at and beside Pt. In our tests it moved some heavy elements' by next to nothing, and Bi's in Bi₂Se₃ by over half.", "In our tests on five metals of lanthanides with 4f in the core, each relaxed in both codes, our DFT code's and VASP's gradients at atoms other than the lanthanide and Pt differed by up to a quarter, and small ones and their asymmetries by more.", "The remaining notes are on the crystal's structure and ground state.", "Sm is calculated as trivalent, with its 4f electrons held in the core, so their moment and levels are left out. Its PAW file is pslibrary's, regenerated with an added f projector that was set by agreement with VASP.", "The ground state's values with spin–orbit coupling are our DFT code's without it, plus the changes that VASP finds in r²SCAN, since our DFT code can't add it with our PAW files that hold 4f electrons in the core."], "caution": "Some of these results are doubtful; see the notes after them.", "values": {"sites": {"Sm": {"Vzz_1e21_V_per_m2": null}, "Pt1": {"Vzz_1e21_V_per_m2": -6.8, "asymmetry": 0.0, "Vzz_axis": "along c"}, "Pt2": {"Vzz_1e21_V_per_m2": 2.03, "asymmetry": 0.0, "Vzz_axis": "along c (towards a neighbouring Si)"}, "Si1": {"Vzz_1e21_V_per_m2": -2.51, "asymmetry": 0.0}, "Si2": {"Vzz_1e21_V_per_m2": -0.54, "asymmetry": 0.0}}}, "structure": {"origin_choice": 2, "cell": {"a": 4.224, "c": 9.8}, "sites": [["Sm", "2c", 0.25, 0.25, 0.255], ["Pt", "2a", 0.75, 0.25, 0], ["Pt", "2c", 0.25, 0.25, 0.6219], ["Si", "2b", 0.75, 0.25, 0.5], ["Si", "2c", 0.25, 0.25, 0.868]], "relaxed_in": "r²SCAN", "starting_structure": "a calculated one from the Materials Project"}, "ground_state": {"method": "r²SCAN", "program": "our DFT code", "energy_above_hull_meV_per_atom": 0, "magnetic_order_without_4f_moments": "none"}, "notes_on_the_results": {"notes": ["In 10²¹ V/m², Vzz comes out as +4.12 (asymmetry 0.00) at Sm. That isn't given as a value, since the 4f electrons are frozen as a round shell, which leaves out their own gradient.", "By Löwdin's projections in our DFT code, Pt1's d orbitals hold 8.99 electrons, and dxy + dx²−y² − (dxz + dyz)/2 − dz² is −0.01, with z along the axis of Vzz; Pt2's d orbitals hold 8.92 electrons, and dxy + dx²−y² − (dxz + dyz)/2 − dz² is −0.04, with z along the axis of Vzz. These counts move charge from anions to cations, so they compare only between sites with like neighbours, and to about 0.03 electron. A positive imbalance makes Vzz more positive, but uneven p orbitals, which aren't counted, often outweigh it.", "The gradient at Pt1 and Pt2 is what is left of large parts that cancel.", "At Si1 and Si2, a coarser mesh of k-points may change the gradient by up to a quarter, or by 0.04 × 10²¹ V/m² where it is small.", "We haven't compared a gradient at Pt1 and Pt2 with measurement, so the known error doesn't cover it."]}, "run_times": {"this_property": ["Our DFT code, r²SCAN single point with electric field gradients (10 atoms, 2,250 k-points): 1.8 min on 4 vCPUs (Intel Xeon).", "Our DFT code, r²SCAN single point with electric field gradients on a coarser k-mesh as a check (10 atoms, 1,152 k-points): 72 s on 4 vCPUs (Intel Xeon).", "Our DFT code, r²SCAN single point (10 atoms, 486 k-points): 22 s on 4 vCPUs (AMD EPYC).", "Together these used 13 vCPU-minutes."]}}